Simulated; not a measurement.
{"material": "amorphous In₆₈Sn₁₄Ga₁₂Zn₆ oxide", "family": "amorphous oxide semiconductors", "design": {"base": "In", "second": "Ga", "second_percent": 12, "third": "Sn", "third_percent": 14, "fourth": "Zn", "fourth_percent": 6}, "nominal_atomic_percent": {"Ga": 4.72, "In": 26.77, "O": 60.63, "Sn": 5.51, "Zn": 2.36}, "method": "One cell of this glass, which learned potentials quenched from the melt and DFT then relaxed. One cell's values scatter about the glass's. Springs kept the hot anions from pairing. So fast a quench leaves more disorder than a real glass has, and the composition may really crystallise or unmix. VASP then calculated the cells in r²SCAN+rVV10 at one k-point, without spin. A cell counts as relaxed if no force is over 0.15 eV/Å. A learned potential proposes how the ions follow a strain or a field, and directions in which it slides are pinned. That can leave one cell's modulus a fifth too high. The moduli are Voigt's averages, an upper bound. Neighbours are counted within 1.32 times the cation's usual distance to its three nearest anions, and their means are over the cations. The mean bond length averages each kind of bond's median. The formation energy is from the elements' crystals and molecules, whose runs had their own cutoff and k-meshes, with no correction. The electrons' responses are plain r²SCAN's. ε∞ is from our DFT code, by perturbation theory on a 3×3×3 mesh, with the cells as VASP had relaxed them. The ions' part of κ is VASP's, with Born charges from a finite field at one k-point. The spectrum is VASP's, of independent electrons on a 3×3×3 mesh, with the empty bands raised by HSE06's shift. Tauc's line is fitted where α is 30,000 to 200,000 per cm, and no gap is given where it ends well below the cells' lowest transitions. The index is at 633 nm, from our DFT code's ε∞, with that spectrum's dispersion.", "check_against_measurements": {"summary": "Against measurements on dense films and bulk glasses of oxides and oxynitrides, this method's mean error, and its root-mean-square error in a change, were: density 1% low and 5% (45 cases); Young's modulus 18% low and 21% (29 cases); index 1% high and 3% (34 cases); dielectric constant κ 3% low and 37% (76 cases); Tauc gap 13% low and 23% (31 cases, and 1 with no value). Over amorphous materials of all sorts, they were 1% high and 2% for 50 bond lengths, and 1% high and 13% for 53 coordination numbers. No formation energy or thermal conductivity was compared. Those cases had ε∞ from VASP's finite field at one k-point, so the index and κ with our DFT code's ε∞ haven't been compared with measurements.", "properties": {"density": {"bar": "met", "least_change_taken_as_resolved": "12%"}, "Young's modulus": {"bar": "missed, with an error in a change of 21% (23% among films), against a bar of 11% and 64% for predicting no change", "least_change_taken_as_resolved": "26%"}, "refractive index": {"bar": "missed, with an error in a change of 4.1% among films, against a bar of 3.5% and 19% for predicting no change", "least_change_taken_as_resolved": "7%"}, "dielectric constant κ": {"bar": "missed, with an error in a change of 37% (45% among films), against a bar of 15% and 90% for predicting no change", "least_change_taken_as_resolved": "57%"}, "mean bond length": {"bar": "missed, with an error in a change of 2.7% among films, against a bar of 2% and 22% for predicting no change", "least_change_taken_as_resolved": "4%"}, "mean coordination number": {"bar": "missed, with an error in a change of 13% (15% among films), against a bar of 10% and 69% for predicting no change", "least_change_taken_as_resolved": "17%"}}}, "atoms_in_the_cell": {"Ga": 5, "In": 27, "O": 61, "Sn": 5, "Zn": 3}, "density_g_per_cm3": 6.542, "youngs_modulus_gpa": 114.319, "mean_coordination": 5.525, "mean_bond_length_angstrom": 2.11, "formation_energy_ev_per_atom": -1.778, "static_dielectric_constant": 15.558, "refractive_index": 2.159, "bulk_modulus_gpa": 110.724, "shear_modulus_gpa": 43.044, "electronic_dielectric_constant": 4.377, "hse06_gap_between_levels_at_gamma_ev": 2.123, "failures": [], "structure_from_the_learned_potential": {"cubic_cell_side_angstrom": 10.984, "positions_angstrom": {"Ga": [[1.453, 10.084, 3.79], [2.357, 0.093, 1.16], [5.811, 0.203, 1.289], [1.273, 8.157, 1.419], [10.932, 8.442, 7.593]], "In": [[7.305, 10.671, 9.488], [4.113, 8.71, 3.122], [4.071, 5.789, 7.761], [9.612, 10.527, 1.307], [2.45, 3.055, 10.02], [8.507, 2.745, 0.75], [0.15, 5.219, 10.685], [1.673, 0.612, 7.102], [2.16, 8.526, 9.312], [7.285, 2.307, 3.847], [10.193, 1.986, 5.176], [4.167, 9.035, 6.361], [7.105, 0.617, 6.73], [4.004, 1.87, 5.318], [0.514, 4.97, 2.895], [1.22, 3.85, 7.212], [9.431, 5.479, 5.506], [4.143, 2.651, 1.73], [0.183, 2.1, 1.944], [6.147, 2.78, 9.687], [4.177, 0.169, 9.427], [9.665, 9.74, 4.932], [6.623, 4.271, 6.282], [6.572, 5.609, 2.204], [7.309, 5.424, 9.919], [7.012, 8.583, 3.684], [9.876, 2.097, 9.019]], "O": [[8.587, 0.693, 8.239], [6.425, 4.339, 3.931], [0.409, 10.978, 5.086], [2.273, 5.735, 3.987], [8.608, 3.497, 5.443], [0.42, 5.445, 6.17], [4.451, 3.265, 10.718], [2.635, 7.226, 6.964], [3.627, 6.947, 9.653], [0.339, 3.07, 3.806], [10.468, 8.641, 0.7], [5.773, 1.152, 8.484], [5.746, 6.551, 0.309], [6.974, 1.149, 0.123], [10.876, 2.076, 7.153], [4.431, 4.825, 1.976], [1.98, 9.515, 0.196], [2.99, 10.535, 2.852], [6.1, 2.156, 5.706], [0.369, 3.622, 9.305], [4.589, 4.777, 5.953], [8.891, 1.754, 2.58], [5.242, 6.843, 3.569], [8.162, 8.341, 5.421], [5.991, 4.561, 8.42], [3.644, 3.108, 3.724], [3.797, 9.4, 8.427], [7.909, 5.924, 6.79], [2.104, 2.016, 1.046], [3.089, 7.548, 1.629], [7.749, 7.31, 2.1], [9.24, 6.07, 10.43], [4.132, 0.577, 0.551], [10.401, 3.91, 1.238], [8.236, 3.328, 9.6], [8.532, 0.612, 5.169], [2.647, 8.722, 4.775], [5.41, 9.405, 4.717], [2.186, 4.836, 0.223], [0.445, 6.459, 1.407], [5.642, 9.711, 10.352], [2.837, 4.306, 8.361], [6.656, 9.752, 7.536], [10.857, 8.092, 5.819], [7.088, 4.23, 0.754], [7.262, 7.455, 9.276], [3.547, 0.084, 6.22], [0.541, 0.061, 2.18], [2.212, 2.409, 6.132], [8.262, 9.466, 10.911], [0.668, 8.489, 3.183], [9.991, 1.282, 0.073], [5.894, 9.504, 2.048], [0.334, 7.423, 9.179], [0.999, 9.843, 8.021], [9.97, 6.113, 3.695], [5.402, 7.415, 7.265], [2.419, 1.197, 9.058], [9.194, 8.651, 8.124], [5.745, 1.519, 2.625], [8.914, 9.506, 3.019]], "Sn": [[7.408, 7.882, 7.236], [9.41, 7.998, 10.061], [4.251, 5.051, 4.01], [1.538, 7.074, 5.296], [3.766, 6.033, 0.485]], "Zn": [[5.231, 8.144, 9.242], [6.632, 8.341, 0.619], [9.732, 7.579, 2.414]]}}, "structure_relaxed_by_dft": {"cubic_cell_side_angstrom": 10.979, "positions_angstrom": {"Ga": [[1.461, 10.09, 3.793], [2.358, 0.104, 1.162], [5.813, 0.187, 1.265], [1.281, 8.165, 1.416], [10.931, 8.406, 7.603]], "In": [[7.304, 10.662, 9.476], [4.125, 8.706, 3.133], [4.066, 5.786, 7.757], [9.586, 10.546, 1.33], [2.446, 3.065, 10.014], [8.502, 2.745, 0.737], [0.142, 5.235, 10.661], [1.653, 0.604, 7.097], [2.171, 8.511, 9.301], [7.289, 2.304, 3.842], [10.196, 1.982, 5.17], [4.18, 9.045, 6.361], [7.089, 0.604, 6.71], [3.993, 1.874, 5.329], [0.516, 4.973, 2.879], [1.21, 3.848, 7.206], [9.421, 5.476, 5.501], [4.159, 2.647, 1.722], [0.184, 2.105, 1.928], [6.14, 2.775, 9.667], [4.164, 0.176, 9.416], [9.665, 9.735, 4.947], [6.615, 4.262, 6.281], [6.574, 5.603, 2.209], [7.294, 5.427, 9.914], [7.023, 8.578, 3.687], [9.869, 2.092, 9.008]], "O": [[8.574, 0.695, 8.218], [6.434, 4.336, 3.932], [0.418, 0.0, 5.101], [2.27, 5.724, 3.991], [8.608, 3.49, 5.436], [0.408, 5.457, 6.181], [4.452, 3.284, 10.705], [2.6, 7.22, 6.989], [3.637, 6.941, 9.653], [0.322, 3.076, 3.791], [10.477, 8.678, 0.703], [5.761, 1.148, 8.465], [5.749, 6.546, 0.33], [6.986, 1.152, 0.109], [10.859, 2.064, 7.15], [4.428, 4.819, 1.977], [2.001, 9.514, 0.188], [3.008, 10.535, 2.854], [6.095, 2.154, 5.698], [0.358, 3.632, 9.294], [4.577, 4.761, 5.951], [8.889, 1.723, 2.559], [5.238, 6.835, 3.584], [8.165, 8.324, 5.429], [5.98, 4.562, 8.409], [3.657, 3.093, 3.717], [3.807, 9.392, 8.426], [7.908, 5.909, 6.799], [2.101, 2.032, 1.04], [3.099, 7.547, 1.633], [7.76, 7.301, 2.113], [9.216, 6.085, 10.432], [4.13, 0.601, 0.549], [10.386, 3.918, 1.222], [8.23, 3.337, 9.581], [8.532, 0.605, 5.163], [2.665, 8.71, 4.782], [5.432, 9.416, 4.724], [2.179, 4.845, 0.218], [0.443, 6.466, 1.397], [5.634, 9.733, 10.368], [2.844, 4.287, 8.344], [6.647, 9.737, 7.535], [10.857, 8.102, 5.818], [7.084, 4.225, 0.756], [7.213, 7.453, 9.27], [3.54, 0.085, 6.226], [0.549, 0.062, 2.185], [2.196, 2.409, 6.119], [8.251, 9.463, 10.915], [0.682, 8.48, 3.193], [9.991, 1.273, 0.057], [5.899, 9.489, 2.054], [0.341, 7.397, 9.205], [0.986, 9.83, 8.036], [9.982, 6.119, 3.701], [5.385, 7.402, 7.222], [2.405, 1.205, 9.045], [9.185, 8.611, 8.137], [5.768, 1.517, 2.606], [8.915, 9.505, 3.032]], "Sn": [[7.389, 7.862, 7.234], [9.421, 8.01, 10.082], [4.244, 5.041, 4.01], [1.537, 7.075, 5.292], [3.767, 6.028, 0.491]], "Zn": [[5.233, 8.153, 9.247], [6.63, 8.33, 0.624], [9.738, 7.581, 2.415]]}}, "run_times": ["r²SCAN response to a field in our DFT code, 4 runs (97 to 102 atoms): 30 to 40 s each on one H100."]}